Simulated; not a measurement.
{"formula": "Sb2O3", "space_group": "C2/m", "property": "effective masses", "method": {"name": "r²SCAN+rVV10 without spin–orbit coupling or phonons, as the bare bands' conductivity masses, averaged over each edge's carriers at 300 K", "program": "The DFT code and BoltzTraP2 26.3.1", "known_error": "In our tests against HSE06 with spin–orbit coupling, r²SCAN's mean masses were 8% off for the electrons of 12 semiconductors and 13% off for the holes of nine, which were mostly too light."}, "notes": ["A carrier's mass is the harmonic mean over directions.", "The distance to the next band is the least at one k-point, among the states within 0.1 eV of the edge.", "Spin–orbit coupling on its heavy atoms can change the masses markedly.", "Coordinates of k are in the reciprocal axes of the conventional cell.", "The remaining notes are on the crystal's structure and ground state.", "The gap in r²SCAN+rVV10 is typically 20 to 30% too narrow, by our tests."], "values": {"electron_mass_mₑ": 0.46, "electron_masses_by_direction_mₑ": {"at 10° from the normal to the bc plane": 0.25, "across that direction": 0.8}, "electron_mass_within_layers_mₑ": 0.44, "electron_density_of_states_mass_mₑ": 0.91, "effective_density_of_conduction_states_at_300_K_per_cm3": 2.2e+19, "conduction_bottom_at": "zone-boundary point k = (0.5, 0.5, −0.5)", "distance_to_the_next_conduction_band_eV": 1.28, "hole_mass_mₑ": 0.43, "hole_masses_by_direction_mₑ": {"at 21° from [101]": 0.21, "along b": 0.77, "at 9° from [10−1]": 1.0}, "hole_mass_within_layers_mₑ": 0.35, "hole_density_of_states_mass_mₑ": 0.53, "effective_density_of_valence_states_at_300_K_per_cm3": 9.7e+18, "valence_top_at": "Γ", "distance_to_the_next_valence_band_eV": 2.04}, "structure": {"cell": {"a": 9.035, "b": 4.144, "c": 5.804, "beta": 124.77}, "sites": [["Sb", "4i", 0.2563, 0, 0.2793], ["O", "2a", 0, 0, 0], ["O", "4i", 0.2533, 0, 0.6218]], "relaxed_in": "r²SCAN+rVV10", "starting_structure": "a calculated one from the Alexandria database"}, "ground_state": {"method": "r²SCAN+rVV10", "program": "dft", "energy_above_hull_meV_per_atom": 65, "magnetic_order": "none"}, "notes_on_the_results": {"notes": ["The remaining notes are on the crystal's structure and ground state.", "The crystal lies 65 meV per atom above another structure of this formula, a measured one (COD 9007587) in space group Pccn, whose strongest bonds, judged by their lengths, form a three-dimensional network.", "Another structure of this formula, a measured one (COD 9007609) in space group Fd-3m, made of separate Sb₄O₆ molecules, lies 61 meV per atom below the crystal."]}, "run_times": {"this_property": ["r²SCAN+rVV10 single point with band energies, 5 runs (5 atoms, 108 k-points): from 10 s (bands at 157 k-points) to 14 s (bands at 286 k-points) on 4 vCPUs (Intel Xeon), summing to 61 s.", "BoltzTraP2, band interpolation and Boltzmann transport (5 atoms, 2 bands, 675 irreducible k-points): 10 s on 4 vCPUs (AMD EPYC).", "Together these used 4.7 vCPU-minutes."]}}